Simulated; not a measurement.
{"formula": "Sc4SnBiO", "space_group": "Cmcm", "property": "plasma frequency and Fermi velocity", "method": {"name": "r²SCAN", "program": "The DFT code and BoltzTraP2 26.3.1", "known_error": "In our tests on 28 metals, its plasma frequencies missed the measured ones by 13% in the median and were mostly too high, most of all in the magnets Fe and FeSn, at 1.7 and 2.6 times the measured."}, "notes": ["BoltzTraP2 interpolated the bands from 150 irreducible k-points. The sums over the Fermi surface are at 300 K, without spin–orbit coupling. The plasma frequency is Drude's, unscreened. All electrons are taken to have one mean free path λ, which isn't calculated. Correlations that make electrons heavier are left out.", "These are the figures of the magnetic order that is given, and can change much with that order."], "caution": "The crystal's structure or ground state is in some doubt; see the notes after the results.", "values": {"plasma_frequency_eV": 2.4, "rms_fermi_velocity_1e5_m_per_s": 2.89, "resistivity_times_mean_free_path_1e-16_ohm_m2": 25.9, "lowest_plasma_frequency_eV": 1.89, "highest_plasma_frequency_eV": 2.67, "resistivity_times_mean_free_path_along_best_axis_1e-16_ohm_m2": 20.7, "resistivity_times_mean_free_path_along_worst_axis_1e-16_ohm_m2": 38.4, "spin_polarisation_of_current_percent": 3}, "structure": {"cell": {"a": 6.024, "b": 15.925, "c": 6.018}, "sites": [["Sc", "4c", 0, 0.0734, 0.25], ["Sc", "4c", 0, 0.4166, 0.25], ["Sc", "8d", 0.25, 0.25, 0], ["Sn", "4c", 0, 0.8889, 0.25], ["Bi", "4c", 0, 0.6066, 0.25], ["O", "4c", 0, 0.2567, 0.25]], "relaxed_in": "r²SCAN", "starting_structure": "a calculated one from the Alexandria database"}, "ground_state": {"method": "r²SCAN", "program": "dft", "energy_above_hull_meV_per_atom": 85, "magnetic_order": "ferromagnetic", "kind_of_order_is_decided_in_this_method": false}, "notes_on_the_results": {"notes": ["The plasma frequency is 2.67 eV along a, 2.57 along c and 1.89 along b, with a root mean square of 2.40.", "The resistivity times λ is 20.7 × 10⁻¹⁶ Ω m² along a, 24.1 along c and 38.4 along b, with a harmonic mean of 25.9.", "The mean plasma frequency is 1.73 eV for the majority spin and 1.67 eV for the minority spin, which add in squares. In these sums the two spins have 0.28 and 0.27 states per eV and atom, with root-mean-square velocities of 2.90 and 2.87 × 10⁵ m/s. With one relaxation time, the current's spin polarisation is 3%, in favour of the majority spin.", "The remaining notes are on the crystal's structure and ground state.", "The magnetic order is undecided, since the lowest states are too close to rank with confidence. DFT often gives a metal weak moments that the real one lacks, so this one's may not be real."]}, "run_times": {"this_property": ["r²SCAN single point with band energies, 3 runs (14 atoms, 288 k-points, spin-polarised): from 38 s (bands at 58 k-points) to 52 s (bands at 320 k-points) on 16 vCPUs, summing to 2.3 min.", "BoltzTraP2, band interpolation and Boltzmann transport, 2 runs (14 atoms): 4 s (15 bands, 58 irreducible k-points) and 4 s (16 bands, 150 irreducible k-points) on 4 vCPUs (Intel Xeon).", "Together these used 37 vCPU-minutes."]}}